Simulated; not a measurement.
{"formula": "CsNaAl2I8", "space_group": "P-3", "property": "Bader charges", "method": {"name": "r²SCAN+rVV10, with Bader's analysis of the density", "program": "our DFT code", "known_error": "In our tests on over 100 crystals, our DFT code's and VASP's mean charges of an element differed by 0.01 e in the median, and by about 0.3 e at most, in perchlorates, where our DFT code's match a calculation with all the electrons."}, "notes": ["A Bader charge is not an oxidation state: in a salt it's usually smaller, and in an alloy it also counts how the atoms share the space.", "Our own script averages the atoms' charges, and gives any maximum of the density on a bond between two like atoms of a non-metal or metalloid to those atoms.", "The values leave out spin–orbit coupling.", "The remaining notes are on the crystal's structure and ground state.", "The gap of a halide in r²SCAN+rVV10 is typically 25 to 35% too narrow, by our tests.", "With spin–orbit coupling a gap in r²SCAN+rVV10 is usually too narrow, so it needn't be nearer the real one than the gap without."], "values": {"mean_charges_e": {"Cs": 0.86, "Na": 0.86, "Al": 2.19, "I": -0.76}, "mean_basin_volumes_Å3": {"Cs": 43.3, "Na": 10.1, "Al": 6.8, "I": 53.3}}, "structure": {"cell": {"a": 7.337, "c": 10.6}, "sites": [["Cs", "1a", 0, 0, 0], ["Na", "1b", 0, 0, 0.5], ["Al", "2d", "1/3", "2/3", 0.2456], ["I", "2d", "1/3", "2/3", 0.0061], ["I", "6g", -0.0029, 0.3417, 0.3201]], "relaxed_in": "r²SCAN+rVV10", "starting_structure": "a calculated one from the Alexandria database"}, "ground_state": {"method": "r²SCAN+rVV10", "program": "our DFT code", "energy_above_hull_meV_per_atom": 1, "magnetic_order": "none"}, "run_times": {"this_property": ["Our DFT code, r²SCAN+rVV10 single point with Bader charges (12 atoms, 81 k-points): 40 s on 4 vCPUs (Intel Xeon)."]}}